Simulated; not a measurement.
{"formula": "Ca4AgBi", "space_group": "C2/c", "property": "orbital make-up of the electronic states", "method": {"name": "r²SCAN, with Löwdin's projections of the states", "program": "our DFT code", "known_error": "In our tests on 61 crystals, our DFT code and VASP agreed within 0.05 eV on a centre and 1 point on a share nine times in ten, but another choice of orbitals often changes a share by 10 to 60% of itself, and typically moves a centre by 0.1 eV, or by 0.3 for an early metal's d and 0.7 for a metal's p."}, "notes": ["Our DFT code projects the states on free atoms' orbitals, made orthogonal by Löwdin's method, and our own script averages over energy, so counts and shares are approximate.", "A shell's centre is the mean energy of the middle 80% of its filled states, over all its element's atoms, and its marks are the means around their 10% and 90% points. Its count includes its share of the bonds, so a formally empty shell has one too.", "Energies are from the Fermi level, and states are counted down to −12 eV, or −17 for Bi 6s and Bi 6p. A shell may have gaps between its marks, so its centre is a mean and needn't be a level. Weight in a distant band can pull a mark far out, and the centre too.", "Densities of states are of both spins, and are converged to about 5%, except beside narrow peaks and in dips. Those at the Fermi level are averaged over about 0.1 eV, so beside a steep edge they take in its tail.", "The rest of the states lies in shells that aren't named, such as most elements' outer s, or in no orbital, as between the atoms. Most metals' empty p shells aren't projected on, so their neighbours' counts and shares take in part of that weight.", "The empty d shell of Ca is projected on for the shares, and not for the counts.", "The d shell of Ca is wide enough to take in part of the neighbours' states, so its weight at the Fermi level can be too high.", "These states are calculated without spin–orbit coupling, which would split Bi 6p.", "The remaining notes are on the crystal's structure and ground state.", "r²SCAN can give a metal moments that are too large, or that the real one lacks, and can choose the wrong order."], "caution": "The crystal's structure or ground state is in some doubt; see the notes after the results.", "structure": {"cell": {"a": 9.961, "b": 14.143, "c": 6.842, "beta": 122.58}, "sites": [["Ca", "8f", 0.1214, 0.1772, 0.0973], ["Ca", "8f", 0.2054, 0.4396, 0.2832], ["Ag", "4e", 0, 0.0022, 0.25], ["Bi", "4e", 0, 0.6354, 0.25]], "relaxed_in": "r²SCAN", "starting_structure": "a calculated one from the Alexandria database"}, "values": {"filled_shells": {"Ag 4d": {"electrons_per_atom": 9.9, "centre_eV": -5.1, "lower_mark_eV": -5.3, "upper_mark_eV": -4.8}, "Bi 6s": {"electrons_per_atom": 1.9, "centre_eV": -11.12, "lower_mark_eV": -11.2, "upper_mark_eV": -9.3}, "Bi 6p": {"electrons_per_atom": 4.9, "centre_eV": -2.61, "lower_mark_eV": -3.5, "upper_mark_eV": -1.4}}, "states_at_the_fermi_level_per_eV_per_atom": 0.46, "mean_states_per_eV_per_atom_in_ranges_from_the_fermi_level": {"−1.5 to 0 eV": 0.44, "−0.3 to 0 eV": 0.5, "0 to 0.3 eV": 0.68, "0 to 1.5 eV": 0.95}, "shares_at_the_fermi_level_percent": {"Ca 3d": 56, "Bi 6p": 4, "Ag 4d": 1, "the rest": 38}, "states_at_the_fermi_level_per_eV_per_atom_of_its_element": {"Ca 3d": 0.38, "Ag 4d": 0.019, "Bi 6s": 0.013, "Bi 6p": 0.12}}, "ground_state": {"method": "r²SCAN", "program": "our DFT code", "energy_above_hull_meV_per_atom": 94, "magnetic_order": "ferromagnetic", "kind_of_order_is_decided_in_this_method": false}, "notes_on_the_results": {"notes": ["Within 1.5 eV of the Fermi level the density of states, per eV and atom and averaged over about 0.1 eV, is highest (1.28) at +1.40 eV. Within 1.5 eV of the Fermi level it is lowest (0.12) at the lower end of that range.", "The remaining notes are on the crystal's structure and ground state.", "The magnetic order is undecided, since no order with opposed spins was tried."]}, "run_times": {"this_property": ["Our DFT code, r²SCAN single point with density of states, 2 runs (12 atoms, 6×6×6 k-mesh, 11×11×11 k-mesh for the density of states, spin-polarised): 3.7 min each on 16 vCPUs (AMD EPYC).", "Of these, the runs added for the analysis of the shells (methods run: r²SCAN) used 59 vCPU-minutes.", "Of these, the runs added for the analysis of the Fermi level (methods run: r²SCAN) used 59 vCPU-minutes.", "A calculation may also rest on runs that weren't added for it."]}}